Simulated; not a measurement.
{"material": "amorphous Ti₀.₇Ba₀.₃O₁.₇ on 4H-SiC", "family": "amorphous insulators on GaN and silicon carbide", "design": {"channel": "4H-SiC", "host": "Ti", "guest": "Ba", "share": 0.3, "nitrogen": 0}, "what": "one cell of amorphous Ti₀.₇Ba₀.₃O₁.₇", "formula": "Ba11Ti26O63", "method": "Quenched from the melt with the learned potential PET-MAD, which also gave the vibrations, and relaxed with its cell in r²SCAN (our DFT code). The gap with vibrations is from one snapshot, so its difference from the gap at rest is noisy. A gap is at Γ. It passes over one filled level for every 20 anions, and up to as many empty ones that are spread over fewer than ten atoms. The number of empty levels that are passed over is 0 in r²SCAN, 0 in HSE06, and in dielectric-dependent PBE0 0 at rest and 2 in the snapshot. So those four gaps may not all end on the same level. With no empty level passed over in each, and the same filled ones, the gaps would be 3.43, 4.62, 5.59 and 5.00 eV. Our DFT code is version 0.2.0, and VASP is version 6.6.1, in our patched build r10. PET-MAD gives forces in two ways, as the gradient of its energy and by a quicker direct prediction, which needn't agree with it. This cell was quenched with the gradient, and the glasses in the method's own check against measurements with the direct forces. The optical permittivity is from r²SCAN in VASP.", "check_against_measurements": {"summary": "Barriers for holes were compared with 18 photoemission values from three groups, mostly of simple oxides on GaN. A change of insulator within one group's values was 0.63 eV off, against 1.03 eV for predicting no change, but among the metal oxides alone it was hardly better than predicting no change. Barriers for electrons failed the same check (1.6 eV off, no better than no change), and oxynitrides, the interface's own dipole and the other properties are unchecked.", "properties": {"barrier for holes": {"bar": "missed, with an error in a change of 0.63 eV, where 0.5 was allowed and predicting no change gives 1.03", "least_change_taken_as_resolved": "0.65 eV"}}, "failed": {"barrier for electrons": "an error in a change of 1.63 eV, against a bar of 0.50 and 1.60 for predicting no change"}}, "known_limit": "Against 12 measured cases on GaN and SiC, ten of this method's conduction edges were within about 0.8 eV, as often high as low. MgO's was about 3 eV too low, and that of an oxide of Al and Ti 1.5 eV too high. So a change in the barrier for electrons between insulators was no better than predicting none.", "caveats": ["By our own rule, a cell is partly crystallised if its cations' strongest Bragg peak is over half a perfect crystal's. Glassy ones have 0.15 to 0.4 of it, and some lie between.", "The hybrid's gaps of these glasses can miss those of real films by about 2 eV either way. Silica's is 9.9 eV against a measured 8.9 (Afanas'ev and Stesmans, 2000), and MgO's barriers on GaN are 2.3 eV for holes and 0.1 for electrons, against a measured 1.2 and 2.8 (Supardan and colleagues, 2019)."], "quench_ps": 14.7, "partly_crystallised": false, "density_g_cm3": 3.954, "optical_permittivity_zz": 3.699, "gap_ev": {"r2scan": 3.426, "hse06": 4.624, "dielectric_dependent_pbe0": 5.585, "dielectric_dependent_pbe0_with_vibrations": 5.203}, "cations": {"Ba": {"anions_around": 6.455, "median_bond_angstrom": 2.743}, "Ti": {"anions_around": 5.192, "median_bond_angstrom": 1.921}}, "largest_force_left_ev_angstrom": 0.048, "structure_from_learned_potential": {"lattice_angstrom": [[11.656, 0.0, 0.0], [0.0, 11.656, 0.0], [0.0, 0.0, 11.656]], "sites_fractional": [["O", 0.399, 0.6445, 0.22], ["Ba", 0.3387, 0.835, 0.6183], ["Ti", 0.5059, 0.8166, 0.9448], ["O", 0.7695, 0.0124, 0.7385], ["Ba", 0.9926, 0.5924, 0.7231], ["O", 0.355, 0.8788, 0.9468], ["O", 0.9837, 0.6055, 0.0974], ["Ba", 0.6801, 0.4754, 0.9785], ["O", 0.7375, 0.7969, 0.7242], ["Ti", 0.281, 0.7062, 0.3245], ["Ti", 0.2473, 0.1978, 0.6401], ["O", 0.0344, 0.407, 0.8844], ["O", 0.7368, 0.6261, 0.1611], ["O", 0.1337, 0.1628, 0.2159], ["O", 0.1504, 0.7703, 0.9905], ["Ti", 0.185, 0.2859, 0.1466], ["O", 0.4121, 0.8286, 0.3681], ["O", 0.8765, 0.3758, 0.0248], ["Ti", 0.697, 0.8962, 0.1014], ["O", 0.5001, 0.691, 0.5351], ["O", 0.5078, 0.8028, 0.7889], ["Ti", 0.5417, 0.6378, 0.1795], ["O", 0.2856, 0.4403, 0.809], ["O", 0.5838, 0.7977, 0.2348], ["O", 0.5494, 0.9591, 0.6193], ["O", 0.0535, 0.6068, 0.5086], ["O", 0.3353, 0.9948, 0.1626], ["O", 0.4696, 0.4787, 0.6091], ["O", 0.9592, 0.8195, 0.8292], ["Ti", 0.4627, 0.9167, 0.2327], ["Ti", 0.8094, 0.7853, 0.8748], ["Ti", 0.5623, 0.7602, 0.4082], ["O", 0.1786, 0.4331, 0.0373], ["O", 0.5415, 0.4774, 0.1541], ["O", 0.3193, 0.5768, 0.4249], ["O", 0.1375, 0.9925, 0.0035], ["Ti", 0.8601, 0.7146, 0.1715], ["O", 0.796, 0.5101, 0.5772], ["Ti", 0.6324, 0.9108, 0.7427], ["O", 0.8242, 0.4185, 0.7886], ["O", 0.2503, 0.7945, 0.1821], ["O", 0.5138, 0.0298, 0.3089], ["O", 0.3182, 0.3129, 0.2291], ["Ti", 0.1853, 0.3596, 0.8916], ["Ba", 0.7799, 0.4943, 0.3617], ["O", 0.5657, 0.2519, 0.2127], ["Ti", 0.4922, 0.1093, 0.6761], ["Ti", 0.1202, 0.115, 0.8932], ["Ba", 0.6415, 0.5958, 0.7013], ["O", 0.5804, 0.6099, 0.3565], ["Ti", 0.1094, 0.715, 0.1354], ["Ti", 0.4743, 0.3646, 0.2426], ["O", 0.8324, 0.8157, 0.0377], ["Ti", 0.4146, 0.3852, 0.7311], ["O", 0.171, 0.7617, 0.7466], ["O", 0.5321, 0.9246, 0.0767], ["Ti", 0.2556, 0.9031, 0.0605], ["Ti", 0.8594, 0.3677, 0.6087], ["O", 0.2953, 0.3296, 0.5854], ["O", 0.6967, 0.8157, 0.4595], ["O", 0.617, 0.1943, 0.6328], ["O", 0.8999, 0.6879, 0.3277], ["Ti", 0.7204, 0.156, 0.7583], ["Ba", 0.2841, 0.0967, 0.3655], ["O", 0.8279, 0.3049, 0.4699], ["O", 0.2118, 0.224, 0.9936], ["Ba", 0.9532, 0.0396, 0.1441], ["O", 0.665, 0.8712, 0.9237], ["Ti", 0.0465, 0.7169, 0.4131], ["Ba", 0.1398, 0.4101, 0.4442], ["O", 0.5274, 0.422, 0.8219], ["Ba", 0.6728, 0.1588, 0.4056], ["Ti", 0.8825, 0.307, 0.8723], ["Ti", 0.0129, 0.4504, 0.06], ["O", 0.0472, 0.372, 0.1904], ["O", 0.5672, 0.0626, 0.8107], ["O", 0.1649, 0.2287, 0.7823], ["O", 0.7966, 0.859, 0.2346], ["Ba", 0.9665, 0.0342, 0.6097], ["O", 0.1277, 0.9985, 0.7802], ["O", 0.0176, 0.8194, 0.185], ["Ti", 0.4614, 0.5376, 0.4673], ["O", 0.8568, 0.2211, 0.7106], ["O", 0.98, 0.1614, 0.9202], ["O", 0.8394, 0.0123, 0.4066], ["O", 0.7356, 0.2291, 0.8995], ["Ba", 0.5393, 0.1422, 0.0197], ["O", 0.1955, 0.792, 0.4274], ["O", 0.355, 0.0773, 0.5932], ["O", 0.1438, 0.1572, 0.534], ["O", 0.7307, 0.0386, 0.1034], ["Ti", 0.8319, 0.8622, 0.3939], ["O", 0.4043, 0.2236, 0.7526], ["O", 0.7993, 0.6383, 0.877], ["Ti", 0.1107, 0.8491, 0.8488], ["O", 0.9624, 0.8347, 0.4846], ["O", 0.1407, 0.6353, 0.2818], ["O", 0.0064, 0.3958, 0.6138], ["O", 0.5045, 0.3995, 0.3908], ["O", 0.5339, 0.684, 0.0202]]}, "structure_after_r2scan": {"lattice_angstrom": [[11.799, -0.14, -0.097], [-0.14, 11.668, -0.014], [-0.097, -0.014, 11.482]], "sites_fractional": [["O", 0.3984, 0.6409, 0.2196], ["Ba", 0.338, 0.8293, 0.6168], ["Ti", 0.505, 0.8153, 0.9427], ["O", 0.7651, 0.0136, 0.7334], ["Ba", 0.9885, 0.5965, 0.7246], ["O", 0.3551, 0.8739, 0.9426], ["O", 0.9825, 0.6029, 0.0959], ["Ba", 0.6863, 0.4736, 0.9834], ["O", 0.7316, 0.7979, 0.722], ["Ti", 0.281, 0.704, 0.3221], ["Ti", 0.2483, 0.1965, 0.6401], ["O", 0.0343, 0.4054, 0.8875], ["O", 0.7365, 0.626, 0.1602], ["O", 0.1329, 0.1607, 0.2162], ["O", 0.1436, 0.7719, 0.9858], ["Ti", 0.1847, 0.2868, 0.151], ["O", 0.4145, 0.8258, 0.3671], ["O", 0.8789, 0.3711, 0.0298], ["Ti", 0.696, 0.8926, 0.1032], ["O", 0.5045, 0.6927, 0.5387], ["O", 0.507, 0.8012, 0.7846], ["Ti", 0.5387, 0.6369, 0.1794], ["O", 0.2922, 0.4398, 0.8175], ["O", 0.5846, 0.7987, 0.2344], ["O", 0.545, 0.9599, 0.6139], ["O", 0.0598, 0.612, 0.5108], ["O", 0.3363, 0.9899, 0.1602], ["O", 0.4661, 0.4821, 0.6144], ["O", 0.954, 0.8239, 0.8228], ["Ti", 0.4623, 0.9147, 0.2305], ["Ti", 0.8068, 0.7891, 0.8723], ["Ti", 0.5649, 0.7642, 0.4094], ["O", 0.1797, 0.4355, 0.0424], ["O", 0.5417, 0.4769, 0.1552], ["O", 0.3188, 0.581, 0.4295], ["O", 0.1408, 0.9914, 0.997], ["Ti", 0.8609, 0.7137, 0.171], ["O", 0.7977, 0.5116, 0.5783], ["Ti", 0.6282, 0.9104, 0.7384], ["O", 0.8252, 0.4179, 0.792], ["O", 0.2519, 0.7881, 0.1759], ["O", 0.5135, 0.0284, 0.3085], ["O", 0.3188, 0.3107, 0.2348], ["Ti", 0.1855, 0.3625, 0.8953], ["Ba", 0.7709, 0.4943, 0.3607], ["O", 0.5652, 0.2534, 0.2196], ["Ti", 0.4897, 0.1089, 0.6755], ["Ti", 0.1188, 0.1172, 0.8909], ["Ba", 0.6435, 0.5939, 0.7029], ["O", 0.5797, 0.6142, 0.3579], ["Ti", 0.1072, 0.7138, 0.1328], ["Ti", 0.4741, 0.3646, 0.246], ["O", 0.8333, 0.8207, 0.0377], ["Ti", 0.4156, 0.3844, 0.7362], ["O", 0.1633, 0.7666, 0.7423], ["O", 0.533, 0.9238, 0.0742], ["Ti", 0.2559, 0.8987, 0.0543], ["Ti", 0.8581, 0.3692, 0.6086], ["O", 0.2964, 0.3296, 0.5878], ["O", 0.7003, 0.8202, 0.461], ["O", 0.614, 0.1944, 0.6306], ["O", 0.9022, 0.6832, 0.3276], ["Ti", 0.7186, 0.1555, 0.7557], ["Ba", 0.2836, 0.0911, 0.3633], ["O", 0.8245, 0.3063, 0.4672], ["O", 0.2082, 0.2276, 0.9957], ["Ba", 0.9545, 0.0334, 0.1406], ["O", 0.6644, 0.8714, 0.9237], ["Ti", 0.0496, 0.7193, 0.4116], ["Ba", 0.1385, 0.4108, 0.4469], ["O", 0.5324, 0.4181, 0.8261], ["Ba", 0.6763, 0.1513, 0.4038], ["Ti", 0.8834, 0.3058, 0.8743], ["Ti", 0.0153, 0.4481, 0.0635], ["O", 0.0518, 0.3723, 0.1972], ["O", 0.5657, 0.0597, 0.8097], ["O", 0.1664, 0.2316, 0.7817], ["O", 0.7987, 0.853, 0.236], ["Ba", 0.9647, 0.0441, 0.6071], ["O", 0.1236, 0.0036, 0.7735], ["O", 0.0209, 0.8178, 0.1882], ["Ti", 0.4601, 0.5431, 0.4711], ["O", 0.8537, 0.2228, 0.7086], ["O", 0.9798, 0.1595, 0.918], ["O", 0.8452, 0.0127, 0.4026], ["O", 0.7377, 0.2247, 0.9011], ["Ba", 0.5508, 0.1413, 0.0228], ["O", 0.1985, 0.7953, 0.4213], ["O", 0.3513, 0.0756, 0.5927], ["O", 0.1446, 0.1599, 0.5302], ["O", 0.7303, 0.0356, 0.1144], ["Ti", 0.8362, 0.8622, 0.3959], ["O", 0.4062, 0.2221, 0.7546], ["O", 0.7969, 0.6418, 0.8772], ["Ti", 0.1047, 0.855, 0.8433], ["O", 0.9683, 0.8375, 0.4834], ["O", 0.1408, 0.6329, 0.2803], ["O", 0.0038, 0.3985, 0.6151], ["O", 0.5043, 0.4059, 0.3941], ["O", 0.5331, 0.6836, 0.0186]]}, "run_times": ["r²SCAN and HSE06 on the channel's crystal in our DFT code (8 atoms): 8 s on 16 vCPUs (Intel Xeon).", "melt and quench of the insulator on the channel with PET-MAD, 10 runs (272 atoms): 665 to 1,252 s each on 16 vCPUs (AMD EPYC, Intel Xeon).", "r²SCAN relaxation of the stack in our DFT code, 10 runs (368 atoms): 292 to 510 s each on 16 vCPUs (Intel Xeon).", "melt, quench and vibrations of the glass with PET-MAD, on its energy's gradient, 6 runs (100 atoms): 2,060 to 2,357 s each on 4 vCPUs (Intel Xeon).", "r²SCAN relaxation of the glass in our DFT code, 6 runs (100 atoms): 282 to 665 s each on 16 vCPUs (AMD EPYC, Intel Xeon).", "levels of the glass in our DFT code, once with HSE06 and twice with dielectric-dependent PBE0, 6 runs (100 atoms): 303 to 788 s each on 16 vCPUs (AMD EPYC, Intel Xeon)."]}